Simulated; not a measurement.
{"step": "cyclo[C(CH2)CHCHCHCH]* → cyclo[C(CH2)CCHCHCH]* + H*", "face": "Al₃Sc(111)", "about": "Part of a network of reactions for the thermal atomic layer deposition of Al3Sc on itself. The slab was cut from the crystal at rev-vdW-DF2's lattice (a = 4.094 Å), and is 7.3 Å thick, with its lowest 50% of atoms held and Al and Sc outermost. In rev-vdW-DF2 it had the lowest surface energy of 9 endings of 5 low-index faces that aren't polar, each in its smallest cell, at chemical potentials midway between those of the film's equilibria with its two neighbouring solids. In rev-vdW-DF2's tests of this slab with Cl, CO and an adatom, a finer k-mesh than the energies' moved an energy of adsorption by up to 0.03 eV (2.3%), a wider cell (where the site was the same) by 0.04 eV (2.8%), and more held layers by 0.11 eV (7.6%), where the percentages are of those energies' mean size.", "method": "Plane-wave PAW DFT in our DFT code. rev-vdW-DF2 made the structures and vibrations, from starts that learned potentials proposed, and r²SCAN+rVV10, optB88-vdW and RPBE are single points on those structures. optB88-vdW is close kin to rev-vdW-DF2, so their agreement shows little, and RPBE has no dispersion, so it binds large fragments too weakly. A star marks what is adsorbed. Each fragment is alone in its cell on a clean face, where a film that grows is crowded and rough. Energies are electronic, with no zero-point energy unless they say so. The slab is Al48Sc16, with its lowest 32 atoms held, in a cell of 1.16 nm² by 25 Å, with a dipole correction. Its k-mesh is 2×2 shifted for structures and 3×3 shifted for energies, which are extrapolated from a Gaussian smearing of 0.2 eV. Each energy had a search for lower electronic states. rev-vdW-DF2's also tested for a magnet, and the other methods have spin only where it found one. Wavenumbers are with the slab held still, so by the reduced mass the stretch of a bond to one of its atoms is too low, by up to about half where that atom is much the lighter. Reactants and products are each at their lowest found, and apart, from runs that aren't among those timed here. Free molecules and solids were relaxed in rev-vdW-DF2 too, in cells and meshes of their own, and each method has one cutoff for them and the slab. Atoms count as bonded within 1.22 times the sum of their covalent radii plus 0.1 Å, and hollows of different stacking aren't told apart.", "search": "The learned potential PET-MAD began 18 scans and 40 guesses with the bonds half made, and refined the lowest, which it also tried at 24 other places. Another learned potential climbed from 32 copies of the lowest tops. DFT tried 3 of the lowest paths, and a lower one may exist. Moves between sites and conformers are taken to be faster than the step. One calculator jumped between all these structures, which is the likely cause of any warning on its trajectory's energy.", "known_errors": ["Against 15 barriers of small molecules on Ru, Rh, Ir and NiAl, derived from measurements (three are those of functionals that match molecular beams, one of them RPBE), the mean absolute error was 0.41 eV (46% of the mean size) in rev-vdW-DF2, 0.50 (55%) in r²SCAN+rVV10, 0.35 (39%) in optB88-vdW and 0.16 (18%) in RPBE. On average rev-vdW-DF2 put the 7 from the gas 0.56 eV (77%) too low, the 5 splittings on the surface 0.29 eV (31%) too low and the 3 recombinations 0.28 eV (22%) too high. In rev-vdW-DF2, 29 differences between them of over 0.2 eV (0.87 on average) were 58% off, and 86% had the right sign. So rev-vdW-DF2 missed our pass mark (0.2 eV and 25%, with differences under 50% off and 85% right in sign). RPBE met it. Trends between faces are barely tested. No measured case had a halogen, a precursor or a large ligand, or was on Mo or a silicide.", "A random 162 steps were searched again on PET-MAD alone, about three times as hard and from another seed. In rev-vdW-DF2 its top was over 0.1 eV lower (about 14% of a typical barrier) in 24, and that much higher in 11. Only 10 of the lower ones were converged saddles that lead to the products, and those were at most 0.5 eV lower.", "As a test of the program alone, VASP made r²SCAN+rVV10 single points on the same structures for 1099 steps of smaller fragments without spin. Its barriers differed from our DFT code's by a mean 0.004 eV (0.6% of their mean size), and by at most 0.03."], "outcome": "The top is a saddle that was converged on DFT's forces, with a negative curvature along its mode. DFT relaxations from its two sides gave the structures before and after it. Those could stop at 0.05 eV/Å, so either may be a shelf and no true minimum.", "top_above_the_reactants_eV": {"rev-vdW-DF2": 1.52, "r²SCAN+rVV10": 1.52, "optB88-vdW": 1.56, "RPBE": 1.63, "range": "0.11 eV, 7% of their mean size (0.04 eV without RPBE)"}, "top_above_the_free_molecule_eV": {"rev-vdW-DF2": -0.97, "r²SCAN+rVV10": -1.1, "optB88-vdW": -0.88, "RPBE": 0.42, "range": "1.52 eV, 180% of their mean size (0.22 eV without RPBE)", "signs": "differ, but only by RPBE's"}, "reaction_energy_eV": {"rev-vdW-DF2": 0.09, "r²SCAN+rVV10": 0.01, "optB88-vdW": 0.07, "RPBE": 0.25, "range": "0.24 eV, 229% of their mean size (0.08 eV without RPBE)", "signs": "too near zero to tell"}, "rates": {"about": "By transition-state theory, at kT/h over the highest in free energy of the top and the two sides, with no tunnelling, diffusion or count of equivalent paths. Where two fragments meet, a constant is per site, and is to be multiplied by both coverages. The adsorbate's atoms vibrate harmonically on a rigid slab, with imaginary modes and those under 50 cm⁻¹ raised to that, which understates the entropy of what is loosely bound.", "°C": [200, 300, 400], "forward": {"rev-vdW-DF2_zero_point_change_to_the_top_eV": -0.21, "rev-vdW-DF2_prefactor_over_the_top_at_300_°C_per_s": "6.4e+12", "log10_rate_constant_per_s": {"rev-vdW-DF2": [-1.3, 1.2, 3.0], "r²SCAN+rVV10": [-1.3, 1.2, 3.0], "optB88-vdW": [-1.7, 0.9, 2.7], "RPBE": [-2.4, 0.3, 2.2], "range": [1.1, 0.9, 0.8], "range_without_RPBE": [0.4, 0.3, 0.3]}}, "backward": {"rev-vdW-DF2_zero_point_change_to_the_top_eV": -0.06, "rev-vdW-DF2_prefactor_over_the_top_at_300_°C_per_s": "2.1e+13", "log10_rate_constant_per_s": {"rev-vdW-DF2": [-1.4, 1.2, 3.1], "r²SCAN+rVV10": [-2.3, 0.5, 2.5], "optB88-vdW": [-2.1, 0.7, 2.6], "RPBE": [-0.9, 1.7, 3.5], "range": [1.4, 1.2, 1.0], "range_without_RPBE": [0.9, 0.7, 0.6]}}, "from_the_gas": {"about": "Of an ideal gas that is trapped at every collision, and then either leaves or takes this step, on 15 sites a nm².", "collisions_per_site_and_s_at_10_Pa": [9100.0, 8300.0, 7700.0], "log10_chance_per_collision": {"rev-vdW-DF2": [0.0, 0.0, 0.0], "r²SCAN+rVV10": [0.0, 0.0, 0.0], "optB88-vdW": [0.0, 0.0, 0.0], "RPBE": [-8.2, -7.6, -7.1], "range": [8.2, 7.6, 7.1], "range_without_RPBE": [0.0, 0.0, 0.0]}}}, "in_rev-vdW-DF2": {"apart": {"cyclo[C(CH2)CHCHCHCH]*": "C to 1 Al; C to 1 Sc (×5)", "cyclo[C(CH2)CCHCHCH]*": "C to 1 Al; C to 1 Sc (×3); C to 1 Al and 1 Sc (×2)", "H*": "H to 2 Al and 1 Sc"}, "along_the_path": {"before": {"eV_against_the_top_on_the_structures_mesh": -1.53, "parting_C5–H6_Å": 1.09, "bonded": "C to 1 Al; C to 1 Sc (×5)"}, "top": {"eV_against_the_top_on_the_structures_mesh": 0.0, "parting_C5–H6_Å": 1.71, "bonded": "C to 1 Al; C to 1 Sc (×4); C to 1 Al and 1 Sc; H to 1 Al"}, "after": {"eV_against_the_top_on_the_structures_mesh": -1.38, "parting_C5–H6_Å": 2.99, "bonded": "C to 1 Al; C to 1 Sc (×4); C to 1 Al and 1 Sc; H to 2 Al and 1 Sc"}}, "at_the_top": {"bonds_to_the_slab_Å": {"C1–Al(s)": [2.08], "C4–Sc(s)": [2.56], "C5–Al(s)": [2.06], "C5–Sc(s)": [2.38], "H6–Al(s)": [1.73], "C7–Sc(s)": [2.44], "C9–Sc(s)": [2.55], "C11–Sc(s)": [2.58]}, "own_bonds_Å": {"C1–C4": 1.47, "C4–C5": 1.44, "C5–C7": 1.45, "C7–C9": 1.43, "C4–C11": 1.44, "C9–C11": 1.41}, "bader_charge_e": -2.11, "bader_charges_e": {"C1": -0.56, "C4": -0.13, "C5": -0.66, "C7": -0.27, "C9": -0.13, "C11": -0.14}, "work_function_eV": {"clean": 4.43, "with_it": 4.09}, "d_band_centre_of_the_bonded_atoms_when_clean_eV": 1.95, "largest_move_of_a_slab_atom_Å": 0.3, "wavenumbers_cm-1": "1337i 76 121 145 224 290 320 334 411 445 580 626 632 658 740 762 813 842 913 950 990 1027 1035 1101 1202 1275 1302 1365 1392 1404 1418 2968 3038 3046 3113 3127", "structure_Å": "C1 0.00 0.00 1.94; H2 -0.62 0.84 2.29; H3 -0.28 -0.93 2.44; C4 1.44 0.28 2.04; C5 2.08 1.49 1.60; H6 1.11 2.89 1.46; C7 3.47 1.40 2.02; H8 4.15 2.25 2.16; C9 3.69 0.10 2.57; H10 4.62 -0.26 3.00; C11 2.46 -0.59 2.55; H12 2.29 -1.58 2.97; Al(s) 0.12 -0.27 -0.12; Sc(s) 3.08 -0.06 0.10; Al(s) 1.61 2.48 -0.15"}}, "notes": ["No barrier was sought between the gas and its adsorbed state."], "run_times": ["a search for a fragment's poses with the learned potential PET-MAD (76 atoms): 651 s on 16 vCPUs (AMD EPYC).", "a search for a step's saddles with the learned potential PET-MAD (76 atoms): 1,347 s on 16 vCPUs (AMD EPYC).", "rev-vdW-DF2 search for a saddle and its ends in our DFT code, with the learned potential PET-MAD choosing the steps (76 atoms): 620 s on 16 vCPUs (AMD EPYC).", "rev-vdW-DF2 relaxation of a slab in our DFT code (64 atoms): 17 s on 16 vCPUs (AMD EPYC).", "rev-vdW-DF2 single point on a slab in our DFT code, with a search for lower electronic states, 3 runs (64 to 76 atoms): 14 to 187 s each on 16 vCPUs (AMD EPYC).", "r²SCAN+rVV10 single point on a slab in our DFT code, with a search for lower electronic states, 2 runs (64 to 76 atoms): 59 to 85 s each on 16 vCPUs (AMD EPYC).", "optB88-vdW single point on a slab in our DFT code, with a search for lower electronic states, 2 runs (64 to 76 atoms): 23 to 54 s each on 16 vCPUs (AMD EPYC, Intel Xeon).", "RPBE single point on a slab in our DFT code, with a search for lower electronic states, 2 runs (64 to 76 atoms): 12 to 37 s each on 16 vCPUs (AMD EPYC).", "searches for saddles and their ends with a learned potential, and not DFT (76 atoms): 16 s on one shared H100.", "rev-vdW-DF2 force constants of an adsorbate by finite differences in our DFT code, 2 runs (76 atoms): 494 to 528 s each on 16 vCPUs (AMD EPYC)."]}